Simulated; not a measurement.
{"formula": "Mg2InPN4", "space_group": "Pmn2_1", "property": "surface energy and band edges", "of": {"face": "(0 1 0)", "termination": "Mg2N2, with PN at 0.80 Å beneath it as cut"}, "method": {"name": "r²SCAN on a slab, with HSE06 for the band edges that are marked so", "program": "dft", "known_error": "In our tests on ten faces, ionisation energies were on average 0.4 eV off in HSE06 and 0.8 in r²SCAN, and up to 1.1 and 1.7 too low (MgO), and seven faces' affinities 0.3 and 0.4 eV off on average, and up to 0.9 and 1.2; the surface energy is untested."}, "notes": ["The band edges are the crystal's own, and leave out the face's states in the gap.", "The cut breaks 11.9 Mg–N (2.07 Å) bonds per nm², for the two new faces together.", "The slab is bare and stoichiometric. A learned potential (PET-OMat) chose its cut and starting positions, from which r²SCAN relaxed it, with its middle held. A reconstruction may have been missed.", "The remaining notes are on the crystal's structure and ground state.", "The gap in r²SCAN is typically 20 to 30% too narrow, by our tests."], "structure": {"cell": {"a": 6.433, "b": 5.662, "c": 5.23}, "sites": [["Mg", "4b", 0.2472, 0.169, 0], ["In", "2a", 0, 0.3522, 0.4981], ["P", "2a", 0, 0.676, 0.9925], ["N", "2a", 0, 0.3938, 0.0828], ["N", "2a", 0, 0.6898, 0.6775], ["N", "4b", 0.2078, 0.8188, 0.1046]], "relaxed_in": "r²SCAN", "starting_structure": "a calculated one from the Alexandria database", "slab": {"atoms": 48, "thickness_A": 17.0, "surface_cell": {"a": 5.23, "b": 6.43, "gamma": 90.0}}}, "values": {"surface_energy_J_per_m2": 1.48, "ionisation_energy_eV": 4.66, "electron_affinity_eV": 2.3, "ionisation_energy_hse06_eV": 5.19, "electron_affinity_hse06_eV": 1.98, "gap_at_face_eV": 1.89, "filled_surface_states_above_valence_top_eV": 0.36, "empty_surface_states_below_conduction_bottom_eV": 0.1, "tensile_surface_stress_averaged_over_directions_N_per_m": -0.4, "outer_atoms_move_out_from_slab_middle_A": {"N": -0.04, "Mg": -0.2}}, "ground_state": {"method": "r²SCAN", "program": "dft", "energy_above_hull_meV_per_atom": 8, "magnetic_order": "none"}, "run_times": {"this_property": ["The learned potential PET-OMat, first guess at the structure, which DFT may not use (16 atoms): 15 s on 4 vCPUs (Intel Xeon).", "The learned potential PET-OMat, screening and relaxations of candidate slabs, 4 runs (at most 128 atoms): from 2.0 min (1 face) to 13 min (13 faces) on 16 vCPUs (AMD EPYC), summing to 21 min.", "r²SCAN relaxation in a fixed cell (32 atoms, 12 k-points, cell with vacuum, 5 steps): 41 s on 4 vCPUs (Intel Xeon Platinum 8375C).", "r²SCAN relaxation in a fixed cell, 2 runs (cell with vacuum, 5 steps): 4 s (48 atoms, 8 k-points) and 5 s (112 atoms, 4 k-points) on one H100 GPU.", "r²SCAN single point, 5 runs: from 10 s (16 atoms, 80 k-points) to 49 s (48 atoms, 12 k-points, cell with vacuum) on 4 vCPUs (Intel Xeon), summing to 1.9 min.", "r²SCAN single point (112 atoms, 4 k-points, cell with vacuum): 43 s on 16 vCPUs (AMD EPYC).", "r²SCAN relaxation in a fixed cell, 3 runs (cell with vacuum): from 28 s (48 atoms, 12 k-points, 4 steps) to 1.9 min (176 atoms, 4 k-points, 6 steps) on 16 vCPUs (Intel Xeon), summing to 3.2 min.", "r²SCAN single point, 10 runs: from 14 s (48 atoms, 16 k-points, cell with vacuum) to 7.9 min (96 atoms, 60 k-points, cell with vacuum) on 16 vCPUs (Intel Xeon), summing to 16 min.", "r²SCAN single point, 4 runs: from 17 s (32 atoms, 6 k-points, cell with vacuum) to 40 s (32 atoms, 32 k-points) on 4 vCPUs (Intel Xeon), summing to 2.0 min.", "r²SCAN single point with band energies, 3 runs (cell with vacuum): from 55 s (48 atoms, 16 k-points, bands at 22 k-points) to 7.7 min (176 atoms, 4 k-points, bands at 13 k-points) on 16 vCPUs (Intel Xeon), summing to 11 min.", "r²SCAN single point with band energies, 2 runs (16 atoms, bands at 1 k-point): 14 s (32 k-points) and 17 s (54 k-points) on 4 vCPUs (Intel Xeon).", "HSE06 single point with band energies (16 atoms, 54 k-points, bands at 2 k-points): 21 s on 16 vCPUs (Intel Xeon).", "HSE06 single point, 3 runs (cell with vacuum): from 59 s (32 atoms, 6 k-points) to 3.8 min (112 atoms, 3 k-points) on 16 vCPUs (Intel Xeon), summing to 6.1 min.", "Together these used 16 vCPU-hours and 9 s of an H100.", "These runs were for 5 cuts of its faces together."]}}